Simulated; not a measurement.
{"compound": "Ir(C6H10)(C5H5)", "formula": "C11H15Ir", "g_per_mol": 339.5, "ligands_with_charges_guessed_from_their_bond_lengths": {"C6H10": "C=CCCC=C, bound by 4 C in the start", "C5H5": "c1cc[cH-]c1, bound by 5 C in the start"}, "crystal": "This packing is hypothetical. The start is the measured structure of Co(C6H10)(C5H5) (at 200 K, Hapke et al., 2010, doi:10.1021/om100692k; COD 4066896), with its Co replaced by Ir. A real crystal of the compound, if there is one, may pack or join in another way, which would probably make it less volatile. Some of its sites were disordered, and only one of each was kept. As it's used here, it's in Pc and is made of molecules, with 2 C11H15Ir in a primitive cell.", "method": "Plane-wave PAW DFT in VASP 6.6.1, at 520 eV, without spin–orbit coupling. rev-vdW-DF2 relaxed the crystal, with its cell and in its starting symmetry unless a mode at Γ proved clearly unstable, and the free molecule. r²SCAN-D4, r²SCAN+rVV10 and, in all but the dearest crystals, PBE0-D4 are single points on those structures. The compound is taken to stay this crystal and to evaporate whole: melting, other crystal forms, the loss of a ligand and decomposition weren't calculated, so a value doesn't show that it can be sublimed. Each molecule is in a cube that keeps it over 9 Å from its images, with a dipole correction. The crystal's k-mesh is 3×3×2 for its energies, in a primitive cell of 5.6×6.7×12.8 Å. PBE0's exact exchange is cut off at 7 Å in both phases. No larger or smaller molecule was tried in the vapour. Its vibrations weren't calculated, so it has no vapour pressure, and the crystal's stability is untested.", "known_errors": ["In a check against measurements, rev-vdW-DF2 met our marks for enthalpies and temperatures, but missed our mark for changes between like compounds. They're mostly halides, carbonyls, cyclopentadienyls and β-diketonates, with no amide or alkoxide. Some vibrations, single points and gases' shapes were redone after its first scores.", "On 69 measured crystals the enthalpy's mean error was 13% in rev-vdW-DF2, 13% in r²SCAN-D4, 19% in r²SCAN+rVV10 and 11% in PBE0-D4, with biases of +8%, +3%, +17% and +3%. Part of that is the measurements', as two of one compound differ by 13% on average, in the 39 that have several. In rev-vdW-DF2 the change between 92 like pairs was off by 14 kJ/mol (81% of its mean size), with the right sign in 40 of the 53 changes of 10 kJ/mol or more.", "On 29, the kelvins at which a measured pressure is reached were off by 8%, 12%, 8% and 12%, in that order of methods, and the pressures by a mean 1.0, 1.6, 1.0 and 1.7 powers of ten. For the 16 metal-organics, hypothetical packings included, log10 of the calculated pressure over the measured one averaged +1.2, +1.9, +0.1 and +2.4, and 9 M(acac)3's entropies of sublimation were 12 to 20% too high, which r²SCAN+rVV10's high enthalpies offset.", "Hypothetical packings were off by 24% in 25 enthalpies and 15% in 6 temperatures, in rev-vdW-DF2. The worst temperature, ZrBr4's, was off by -44%.", "A second DFT program, our DFT code, repeated 44 early crystals' static energies on the same structures. It differed by a mean 1.5% in r²SCAN+rVV10, but was always lower in rev-vdW-DF2: by 4 to 7% for compounds with carbon, and by up to 18% for halides.", "In small crystals, 680 eV (six tested) or finer grids (five) moved the static energies by 0.6% at most. Another 3 Å on the least vacuum and the mesh's least repeat (eleven) moved them by up to 0.3%, or 2% in SbI3. A larger cell for the vibrations moved six crystals' entropies by up to 1.6%, and their lowest optical modes by up to 7%, but in 39 whose first cell had forces of over 0.04 eV/Å it moved the entropy by up to 6%, and in 17 of those a low mode by 10 to 58%. ", "For a random 30 early molecules of over 35 atoms, a longer search of the gas's shapes, from another seed, gained at most 0.6 kJ/mol (0.3% of the static energy). "], "spin": {"net_unpaired_electrons": "0", "about": "No other spin of the crystal's own molecule was calculated."}, "sublimation": [{"change": "Ir(C6H10)(C5H5), crystal → Ir(C6H10)(C5H5), gas", "static_energy_kJ_per_mol": {"rev-vdW-DF2": 91.1, "r²SCAN-D4": 84.9, "r²SCAN+rVV10": 95.1, "PBE0-D4": 85.4, "range": "10.2 kJ/mol, 11% of their mean size"}, "enthalpy_at_298_K_kJ_per_mol_guessed_as_2RT_less": {"rev-vdW-DF2": 86.2, "r²SCAN-D4": 79.9, "r²SCAN+rVV10": 90.1, "PBE0-D4": 80.5, "range": "10.2 kJ/mol, 12% of their mean size"}}], "parts_of_the_first_static_energy_kJ_per_mol": {"parting_the_rigid_molecules_in_rev-vdW-DF2": 92.9, "their_relaxing_in_the_gas_in_rev-vdW-DF2": -1.8, "the_D4_term_of_r²SCAN-D4": 55.6, "the_D4_term_of_PBE0-D4": 91.6}, "in_rev-vdW-DF2": {"mean_bonds_Å": {"relaxed_crystal": {"Ir–C": 2.201}, "gas": {"Ir–C": 2.2}}, "crystal": {"density_g_per_cm3": 2.371, "short_contacts_between_molecules_Å": {"C···H": 2.64, "H···H": 2.08, "C···C": 3.51, "Ir···C": 3.91}, "space_group": "Pc", "hall_symbol": "P -2yc", "cell_Å_and_degrees": [5.62, 12.819, 8.017, 90.0, 124.574, 90.0], "fractional_sites": "Ir 0.7019 0.2814 0.8647; C 0.0454 0.0977 0.1409; C 0.7567 0.0497 0.9744; C 0.7576 0.2550 0.1454; C 0.3473 0.1746 0.7281; C 0.0026 0.2138 0.1520; C 0.6078 0.1201 0.7884; C 0.5915 0.4514 0.7715; C 0.8984 0.4369 0.9108; C 0.5010 0.3915 0.5950; C 0.9987 0.3728 0.8137; C 0.7518 0.3443 0.6193; H 0.1360 0.0591 0.2893; H 0.2056 0.0866 0.1038; H 0.6156 0.0415 0.0285; H 0.7873 0.9702 0.9359; H 0.7828 0.3281 0.2254; H 0.6014 0.2013 0.1403; H 0.2503 0.1614 0.8126; H 0.1897 0.1933 0.5677; H 0.2044 0.2590 0.2360; H 0.6433 0.0999 0.6713; H 0.4571 0.4985 0.7997; H 0.0309 0.4736 0.0589; H 0.2788 0.3828 0.4637; H 0.2212 0.3500 0.8760; H 0.7523 0.2946 0.5093"}, "gas": {"Ir(C6H10)(C5H5)": {"search": "The learned potential OrbMol-v2 relaxed 16 shaken starts, with any groups turned, and no other isomer tried. DFT relaxed the shape that it has in the crystal's start, and the potential's lowest. They ended within 0.3 kJ/mol. One ring was then turned halfway to its next atom and it was relaxed again, which gained under 0.3 kJ/mol, if anything.", "ligand_atoms_at_bonding_distance": "Ir has 9 C", "dipole_D": 1.08, "structure_Å": "Ir -0.110 0.071 -0.057; C 1.266 -2.315 1.230; C 1.441 -2.559 -0.269; C -1.172 -1.590 0.727; C 0.116 -1.030 -1.862; C 0.066 -1.413 1.446; C 1.262 -1.243 -1.021; C -1.520 1.882 0.192; C -0.589 1.769 1.286; C -0.770 2.072 -0.995; C 0.747 1.955 0.771; C 0.631 2.102 -0.650; H 1.160 -3.266 1.789; H 2.162 -1.808 1.629; H 0.691 -3.287 -0.621; H 2.428 -3.000 -0.486; H -2.109 -1.304 1.214; H -1.285 -2.434 0.039; H -0.595 -1.850 -2.009; H 0.198 -0.360 -2.724; H 0.001 -0.978 2.452; H 2.193 -0.720 -1.272; H -2.602 1.800 0.261; H -0.857 1.639 2.332; H -1.177 2.150 -2.000; H 1.663 2.003 1.353; H 1.452 2.260 -1.347"}}}, "run_times": ["r²SCAN single point on a molecule, to choose its spin, in VASP (27 atoms): 63 s on 16 vCPUs (AMD EPYC).", "rev-vdW-DF2 relaxation of a crystal and its cell in VASP (54 atoms): 465 s on 16 vCPUs (AMD EPYC).", "single points on a crystal, up to r²SCAN+rVV10, in VASP (54 atoms): 206 s on 16 vCPUs (AMD EPYC).", "single points on a crystal, up to PBE0, in VASP (54 atoms): 2,112 s on 16 vCPUs (AMD EPYC).", "rev-vdW-DF2 single point on a molecule in its crystal's shape, in VASP (27 atoms): 87 s on 16 vCPUs (AMD EPYC).", "a search of a molecule's shapes, with the learned potential OrbMol-v2 (27 atoms): 50 s on 8 vCPUs (AMD EPYC).", "rev-vdW-DF2 relaxation of a molecule in VASP, 3 runs (27 atoms): 664 to 1,677 s each on 16 vCPUs (AMD EPYC, Intel Xeon).", "single points on a molecule, up to r²SCAN+rVV10, in VASP (27 atoms): 235 s on 16 vCPUs (AMD EPYC).", "single points on a molecule, up to PBE0, in VASP (27 atoms): 116 s on 16 vCPUs (AMD EPYC)."]}